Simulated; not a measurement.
{"material": "A free film of monoclinic (P2₁/c) HfO2 with (010) faces, 6 layers of cations thick, at -1.5% biaxial strain, bare", "series": ["A free film of monoclinic (P2₁/c) HfO2 with (010) faces, 6 layers of cations thick, bare. What changes is the strain.", "A free film of HfO2 with faces that come from the fluorite cube's {100}, 6 layers of cations thick, at -1.5% biaxial strain, bare. What changes is the phase and its face.", "A free film of a compound in the phase monoclinic (P2₁/c) with (010) faces, 6 layers of cations thick, at -1.5% biaxial strain, bare. What changes is the compound."], "method": "Plane-wave PAW DFT in VASP 6.6.1, with static nuclei and a 600 eV cutoff, on a neutral periodic film of Hf12O24 with 14 Å of vacuum and a dipole correction. It was cut from the crystal's r²SCAN+rVV10 structure (indexed on a cell of 5.087, 5.183 and 5.249 Å at 90.0°, 99.3° and 90.0°), with a face of 5.010 × 5.170 Å at 80.7°. Energies are on a 2×2 k-mesh that is shifted off Γ. Levels are on a 2×2 one with Γ, which can miss a band's edge, and so are HSE06's energies, as differences from r²SCAN+rVV10's. One-shot HSE06 is HSE06's energy and levels on r²SCAN+rVV10's orbitals, without self-consistency. There is no vibrational energy, substrate or electrode. The learned potential PET-MAD, with an electrostatic term of ours, relaxed 205 arrangements of a face on 1 cut between the layers of cations, with the inside held, and then 10 whole films. It also relaxed 20 starts made from the forms that like films take at another thickness or strain, in a smaller cell or in a like compound. With steps from PET-MAD, r²SCAN+rVV10 relaxed 1 structure. No larger cell was searched, and no other phase unless this film or a like one fell into it. Every atom was free, with no symmetry. The other functionals' values are single points on that structure and on its crystal's. By our own marks, a film keeps its phase if at most a twentieth of its middle layers' bonds break, as few are new, and as vectors they lie within 0.42 Å of the crystal's on average. A bond that moves by over 1.2 Å counts as broken.", "known_errors": ["r²SCAN+rVV10's bare surface energies, as means over Wulff shapes, against 17 measured on oxides, nearly all by calorimetry on powders: 28% off on average (our mark is 25%), and 7 are too large in size; the changes between them are 79% off (mark 50%), and 37 of 49 go the right way. This missed our marks. The measurements disagree too: monoclinic ZrO2 has 3.45 J/m² by its heat of solution (Radha et al., 2009), and 1.93 by that of adsorbing water (Drazin and Castro, 2015).", "r²SCAN+rVV10's shifts of the outer atoms, against 18 from diffraction on TiO2, Al2O3, MgO and ZnO: 64% off on average (our mark is 40%), and 12 are too large in size; 16 of 18 have the right sign. This missed our marks.", "The crystals' ionisation energies in HSE06, one-shot or self-consistent, against 9 from photoemission on oxides and GaN: 7% off on average (our mark is 10%), and 3 are too large in size; the changes between them are 71% off (mark 50%), and 24 of 27 go the right way. This missed our marks.", "A search with twice the effort, from another seed, found a lower form, by over 0.02 J/m², in 0 of 40 bare films that keep their phase. The largest gain was 0.00 J/m², or 0% of their mean surface energy.", "The records give the forms so found, but a film with no such start may have missed as much.", "In PBEsol, Quantum ESPRESSO's energies for each area differ from VASP's by 1.1% on average, in 82 of our bare films.", "On average over the 348 of our bare HfO2 films that had both, one-shot HSE06 differs from self-consistent HSE06 by 0.3% in the energy for each area, +0.05 eV (+0.6%) in the ionisation energy and +0.13 eV (+2.5%) in the gap.", "Another code, our DFT code, with its own PAW files, puts the polar, antipolar and tetragonal crystals' r²SCAN+rVV10 energies over the monoclinic's within 2.1 meV per cation of VASP's, and within 3.5%."], "thickness_at_the_crystal's_density_nm": 1.57, "r²SCAN+rVV10_phase": "Of the 42 bonds that its middle has as cut, it has broken 2, and it has made 0 new. As vectors they lie 0.28 Å from the crystal's. The coordination there is 6.6. So it keeps its phase.", "energies": {"about": "The film's energy over that of its crystal under the same strain, for the area of its two faces, so it's their mean.", "surface_energy_J_per_m2": {"r²SCAN+rVV10": 1.787, "r²SCAN": 1.542, "PBEsol": 1.456, "LDA": 1.7, "one-shot HSE06": 1.39, "HSE06": 1.386, "spread_as_percent_of_the_main_value": 22}, "the_compound's_usual_phase": "monoclinic (P2₁/c)", "the_film's_energy_over_that_phase's_crystal_meV_per_cation": {"r²SCAN+rVV10": 488.2, "r²SCAN": 431.0, "PBEsol": 401.8, "LDA": 451.8, "one-shot HSE06": 391.2, "HSE06": 390.5}, "its_own_crystal's_part_of_that_meV_per_cation": {"r²SCAN+rVV10": 12.9, "r²SCAN": 20.9, "PBEsol": 14.4, "LDA": -0.3, "one-shot HSE06": 21.4, "HSE06": 21.8}}, "r²SCAN+rVV10_stress": {"about": "The film's stress beyond its crystal's, as the mean of its two faces. It's positive where a face would shrink, and x is along the cell's first axis.", "surface_stress_N_per_m": {"xx": -0.53, "yy": 2.73, "xy": 0.23}, "the_crystal's_own_GPa": {"xx": -4.49, "yy": -3.77, "xy": 1.41}}, "levels_eV": {"the_top's_vacuum_over_the_bottom's": {"r²SCAN+rVV10": 0.0, "r²SCAN": 0.0, "PBEsol": 0.0, "LDA": 0.0, "HSE06": 0.0}, "about_the_edges": "Against the vacuum beside each face. The film's own edges are its last filled and first empty levels, wherever in the film they lie. The crystal's edges are those of the bulk, placed by the mean potential at the middle layers' cations, so they leave out surface states and confinement.", "the_film's_own_edges": {"r²SCAN+rVV10": {"top": {"ionisation_energy": 8.47, "electron_affinity": 4.06}, "bottom": {"ionisation_energy": 8.47, "electron_affinity": 4.06}, "gap": 4.41}, "one-shot HSE06": {"top": {"ionisation_energy": 9.22, "electron_affinity": 3.58}, "bottom": {"ionisation_energy": 9.22, "electron_affinity": 3.58}, "gap": 5.65}, "HSE06": {"top": {"ionisation_energy": 9.25, "electron_affinity": 3.69}, "bottom": {"ionisation_energy": 9.25, "electron_affinity": 3.69}, "gap": 5.56}}, "the_crystal's_edges": {"r²SCAN+rVV10": {"top": {"ionisation_energy": 8.44, "electron_affinity": 3.73}, "bottom": {"ionisation_energy": 8.44, "electron_affinity": 3.73}, "gap": 4.71}, "one-shot HSE06": {"top": {"ionisation_energy": 9.18, "electron_affinity": 3.27}, "bottom": {"ionisation_energy": 9.18, "electron_affinity": 3.27}, "gap": 5.91}, "HSE06": {"top": {"ionisation_energy": 9.2, "electron_affinity": 3.38}, "bottom": {"ionisation_energy": 9.2, "electron_affinity": 3.38}, "gap": 5.82}}}, "r²SCAN+rVV10_structure": {"about": "Coordinations are Hoppe's effective ones, with their weighted bond lengths. An anion's charge is Bader's, with its hydrogens'. A face's anions are those down to 1.2 Å under its outer layer of cations.", "space_group_within_0.05_A": "Pc", "its_cut_leaves_two_like_faces": true, "the_crystal": {"coordination": 6.8, "bond_A": 2.12, "bader_charge_e": 2.65, "anions": ["4 O on 3 cations at 2.08 Å, -1.30 e", "4 O on 4 cations at 2.17 Å, -1.34 e"]}, "layers_of_cations_from_the_top": {"coordination": [5.3, 6.5, 6.6, 6.6, 6.5, 5.3], "bond_A": [2.065, 2.115, 2.109, 2.109, 2.115, 2.065], "bader_charge_e": [2.6, 2.63, 2.64, 2.64, 2.63, 2.6]}, "spacings_between_them_A": [2.414, 2.672, 2.602, 2.672, 2.413], "their_changes_from_the_crystal's_percent": [-7.9, 2.0, -0.6, 2.0, -7.9], "each_face's_anions_and_any_foreign_ones_inside": {"top": ["2 O on 2 cations at 1.97 Å, -1.23 e", "2 O on 4 cations at 2.20 Å, -1.36 e"], "bottom": ["2 O on 2 cations at 1.97 Å, -1.23 e", "2 O on 4 cations at 2.20 Å, -1.36 e"]}, "cell_A": [[5.01, 0.0, 0.0], [0.836, 5.102, 0.0], [0.0, 0.0, 28.9]], "fractional_positions": {"O": "0.5025 0.5075 0.7583; 0.0040 0.0031 0.7580; 0.0032 0.5083 0.6937; 0.5030 0.0031 0.6920; 0.5122 0.4984 0.6676; 0.9973 0.0233 0.6656; 0.1042 0.6213 0.6062; 0.5445 0.0311 0.5974; 0.6128 0.5435 0.5809; 0.0670 0.1544 0.5774; 0.9325 0.8457 0.5171; 0.4442 0.0371 0.5022; 0.4442 0.5371 0.4978; 0.9325 0.3457 0.4829; 0.0669 0.6543 0.4227; 0.6127 0.0435 0.4191; 0.5444 0.5311 0.4026; 0.1041 0.1213 0.3938; 0.9970 0.5233 0.3344; 0.5119 0.9984 0.3324; 0.5027 0.5031 0.3080; 0.0030 0.0083 0.3063; 0.0034 0.5029 0.2420; 0.5020 0.0073 0.2417", "Hf": "0.7528 0.2543 0.7211; 0.2547 0.7559 0.7209; 0.7515 0.7455 0.6383; 0.2481 0.2638 0.6367; 0.2878 0.8032 0.5527; 0.7295 0.2337 0.5374; 0.7295 0.7337 0.4626; 0.2878 0.3032 0.4473; 0.2480 0.7638 0.3633; 0.7513 0.2455 0.3617; 0.2544 0.2559 0.2791; 0.7525 0.7543 0.2789"}}, "run_times": ["a crystal's r²SCAN+rVV10 relaxation in VASP, with steps from PET-MAD, 4 runs (12 to 24 atoms): 389 to 482 s each on 16 vCPUs (AMD EPYC).", "a search of the faces with the learned potential PET-MAD, 2 runs (36 atoms): 122 to 125 s each on 16 vCPUs (AMD EPYC).", "a film's r²SCAN+rVV10 relaxation in VASP, with steps from PET-MAD (36 atoms): 547 s on 16 vCPUs (Intel Xeon).", "relaxations with the learned potential PET-MAD, 2 runs (36 atoms): 26 to 37 s each on 8 vCPUs (AMD EPYC).", "a film's single points in VASP, in r²SCAN+rVV10, r²SCAN, PBEsol and the LDA, with Bader's charges by critic2 (36 atoms): 821 s on 16 vCPUs (Intel Xeon).", "a film's one-shot HSE06 single point in VASP, after one in r²SCAN+rVV10 (36 atoms): 364 s on 16 vCPUs (AMD EPYC).", "a film's HSE06 single point in VASP, after one in r²SCAN+rVV10 (36 atoms): 1,610 s on 32 vCPUs (AMD EPYC).", "a crystal's single points in VASP, in r²SCAN+rVV10, r²SCAN, PBEsol and the LDA, with Bader's charges by critic2, 2 runs (12 atoms): 205 to 227 s each on 8 vCPUs (AMD EPYC).", "a crystal's one-shot HSE06 single point in VASP, after one in r²SCAN+rVV10, 3 runs (12 atoms): 109 to 152 s each on 8 vCPUs (AMD EPYC).", "a crystal's HSE06 single point in VASP, after one in r²SCAN+rVV10, 2 runs (12 atoms): 406 to 424 s each on 16 vCPUs (Intel Xeon).", "a crystal's single points in VASP, in r²SCAN+rVV10, r²SCAN, PBEsol and the LDA, with Bader's charges by critic2 (12 atoms): 176 s on 16 vCPUs (AMD EPYC).", "a crystal's HSE06 single point in VASP, after one in r²SCAN+rVV10 (12 atoms): 583 s on 32 vCPUs (AMD EPYC).", "a crystal's r²SCAN+rVV10 relaxation in VASP, with steps from PET-MAD, 6 runs (12 atoms): 264 to 519 s each on 8 vCPUs (AMD EPYC)."]}